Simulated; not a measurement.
{"series": "Al in place of Co at the asymmetric 52.2° boundary (3 -4 0)/(2 -11 10) (Σ75) of CoAl (CsCl type)", "what_changes": "the coverage", "about": "These values are gathered from the members' own records, and the series may have further members that aren't given here. A pair of members is compared in the methods that have both. The methods disagree on it if two put it in opposite orders, each by more than any stated margin, and it's otherwise too close to tell if one is within that margin. Signs are counted likewise. A percentage is null where the mean size is within the margin. Agreement between methods doesn't show that they're right.", "quantities": [{"quantity": "the added specific resistance at 300 K, in fΩ m²", "methods_and_checks": ["A resistance is from the Landauer transmission, and leaves out the perfect crystals' ballistic one. We found no usable measurement of what a known amount of an impurity adds to a boundary's resistance. On elemental metals' clean boundaries this method missed its lab check, as in earlier studies, since real polycrystals resisted up to several times as much. These energies haven't been compared with measurements."], "members": [{"member": "1.67 per nm²"}, {"member": "3.35 per nm²"}, {"member": "6.69 per nm²"}]}, {"quantity": "the segregation energy from the bulk, in eV for each guest, which favours the boundary if negative", "methods_and_checks": ["A resistance is from the Landauer transmission, and leaves out the perfect crystals' ballistic one. We found no usable measurement of what a known amount of an impurity adds to a boundary's resistance. On elemental metals' clean boundaries this method missed its lab check, as in earlier studies, since real polycrystals resisted up to several times as much. These energies haven't been compared with measurements."], "members": [{"member": "1.67 per nm²"}, {"member": "3.35 per nm²"}, {"member": "6.69 per nm²"}]}]}